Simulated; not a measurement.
{"formula": "NbRhP2", "space_group": "Pnma", "property": "plasma frequency and Fermi velocity", "method": {"name": "r²SCAN", "program": "The DFT code and BoltzTraP2 26.3.1", "known_error": "In our tests on 28 metals, its plasma frequencies missed the measured ones by 13% in the median and were mostly too high, most of all in the magnets Fe and FeSn, at 1.7 and 2.6 times the measured."}, "notes": ["BoltzTraP2 interpolated the bands from 411 irreducible k-points. The sums over the Fermi surface are at 300 K, without spin–orbit coupling. The plasma frequency is Drude's, unscreened. All electrons are taken to have one mean free path λ, which isn't calculated. Correlations that make electrons heavier are left out."], "values": {"plasma_frequency_eV": 3.42, "rms_fermi_velocity_1e5_m_per_s": 4.22, "resistivity_times_mean_free_path_1e-16_ohm_m2": 19.4, "lowest_plasma_frequency_eV": 2.7, "highest_plasma_frequency_eV": 3.76, "resistivity_times_mean_free_path_along_best_axis_1e-16_ohm_m2": 15.6, "resistivity_times_mean_free_path_along_worst_axis_1e-16_ohm_m2": 28.7}, "structure": {"cell": {"a": 5.51, "b": 3.39, "c": 12.536}, "sites": [["Nb", "4c", 0.0038, 0.25, 0.1711], ["Rh", "4c", 0.0036, 0.25, 0.4094], ["P", "4c", 0.1555, 0.25, 0.6959], ["P", "4c", 0.1817, 0.25, 0.9645]], "relaxed_in": "r²SCAN", "starting_structure": "a calculated one from the Alexandria database"}, "ground_state": {"method": "r²SCAN", "program": "dft", "energy_above_hull_meV_per_atom": 37, "magnetic_order": "none"}, "notes_on_the_results": {"notes": ["The plasma frequency is 3.76 eV along b, 3.70 along a and 2.70 along c, with a root mean square of 3.42. On their own k-mesh, these sums have 0.37 states per eV and atom at the Fermi level.", "The resistivity times λ is 15.6 × 10⁻¹⁶ Ω m² along b, 17.8 along a and 28.7 along c, with a harmonic mean of 19.4."]}, "run_times": {"this_property": ["r²SCAN single point with band energies, 5 runs (16 atoms, 216 k-points): from 13 s (bands at 72 k-points) to 34 s (bands at 320 k-points) on 16 vCPUs (AMD EPYC), summing to 1.8 min.", "BoltzTraP2, band interpolation and Boltzmann transport, 3 runs (16 atoms): from 4 s (8 bands, 72 irreducible k-points) to 5 s (9 bands, 411 irreducible k-points) on 4 vCPUs (AMD EPYC), summing to 13 s.", "Together these used 29 vCPU-minutes."]}}